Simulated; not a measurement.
{"formula": "RbPuP2S7", "space_group": "P2_1/c", "property": "refractive index and optical absorption", "method": {"name": "r²SCAN by independent particles, moved to HSE06's gap, without excitons, local fields, phonons or spin–orbit coupling", "program": "dft", "known_error": "We have no test on magnets, and in our tests on 54 other crystals with direct gaps over 1.2 eV, it missed the refractive index measured below the gap by 3% on average."}, "notes": ["Spin–orbit coupling, which is left out, splits a partly filled f shell, and may change the gap and this spectrum markedly.", "The onsets share the error of HSE06's gap. We have no test on such magnets, and in our tests on four magnetic dioxides of actinides HSE06 missed the measured gap by 0.3 eV on average.", "Coordinates of k are in the reciprocal axes of the conventional cell.", "The remaining notes are on the crystal's structure and ground state.", "A partly filled 5f shell has several states in r²SCAN, and a calculation can end in one that is up to 0.1 eV per atom above the lowest, with another gap and another ranking of the magnetic orders.", "r²SCAN puts the filled 5f levels of plutonium too high and the empty ones too low, so the real gap may be much wider than r²SCAN's.", "With spin–orbit coupling a gap in r²SCAN is usually too narrow, so it needn't be nearer the real one than the gap without.", "r²SCAN can choose the wrong magnetic order, or give one to a crystal that really has none."], "caution": "Some of these results are doubtful; see the notes after them.", "structure": {"cell": {"a": 9.978, "b": 12.496, "c": 9.082, "beta": 90.63}, "sites": [["Rb", "4e", 0.0999, 0.1961, 0.1334], ["Pu", "4e", 0.3627, 0.6406, 0.609], ["P", "4e", 0.2339, 0.6035, 0.9778], ["P", "4e", 0.3155, 0.036, 0.8035], ["S", "4e", 0.1411, 0.5587, 0.79], ["S", "4e", 0.1428, 0.7086, 0.1112], ["S", "4e", 0.1707, 0.525, 0.4314], ["S", "4e", 0.2533, 0.0503, 0.5792], ["S", "4e", 0.3523, 0.1915, 0.8526], ["S", "4e", 0.4147, 0.6673, 0.928], ["S", "4e", 0.4813, 0.5572, 0.3231]], "relaxed_in": "r²SCAN", "starting_structure": "a measured one from the Crystallography Open Database"}, "values": {"refractive_index_at_long_wavelengths": 2.07, "electronic_permittivity": 4.27, "refractive_index_at_589_nm": 2.12, "refractive_index_at_589_nm_by_polarisation": {"at 5° from a": 2.08, "along b": 2.12, "nearly perpendicular to the ab plane": 2.17}, "birefringence_at_long_wavelengths": 0.079, "birefringence_at_589_nm": 0.092, "abbe_number": 26, "onset_of_direct_absorption_at_1_per_μm_eV": 3.19, "onset_above_band_gap_eV": 0.02, "onset_of_direct_absorption_at_10_per_μm_eV": 4.96, "direct_absorption_at_589_nm_per_μm": 0, "efficiency_of_an_ideal_solar_cell_0.5_μm_thick_by_direct_absorption_percent": 1.9}, "ground_state": {"method": "r²SCAN", "program": "dft", "energy_above_hull_meV_per_atom": 0, "magnetic_order": "ferromagnetic", "kind_of_order_is_decided_in_this_method": false}, "notes_on_the_results": {"notes": ["Every transition is moved up by 2.24 eV, which makes the least direct gap 3.18 eV, as in HSE06. That is also its band gap, to within 0.02 eV.", "The transition across r²SCAN's least direct gap, at a point near k = (0.5, 0, −0.17), is forbidden or nearly so: its Kane energy 2|p|²/m is under 0.01 eV. The first transition at that point whose mean Kane energy is 1 eV or more lies 2.71 eV higher.", "The polarisations' onsets lie close together: their spread, from where one reaches 1 per μm to where all do, is 0.04 eV.", "Up to 10 eV, the mean ε₂, smoothed by 0.1 eV, has peaks of 0.30 at 3.3 eV and 5.6 at 7.8 eV.", "Sunlight (AM1.5G) offers 1.2 mA/cm² above the band gap of 3.16 eV, of which a film 500 nm thick on a mirror, with no reflection at its front, absorbs 0.7. With only the radiative loss of a perfect absorber with that gap, a film's efficiency would be 1.9%. That is as uncertain as the absorption near the edge.", "The shift exceeds the gap that it corrects, so the strength of the absorption near the edge is uncertain. Where that absorption is strong, the index is uncertain too, even at long wavelengths. In a magnet one shift for all transitions is crude, and those within an ion's own shell, which colour many such crystals, are missing. With Pu, spin–orbit coupling could lower the edge by anything from almost nothing to about 1.2 eV, and no value from this spectrum is corrected for that. If p, d or f levels of Pu form a band edge, spin–orbit coupling mixes them, which can brighten a weak or forbidden transition, though not one that parity forbids. r²SCAN misplaces the f levels of Pu, so the transitions from or to them are unreliable.", "The remaining notes are on the crystal's structure and ground state.", "The ground state's moments on plutonium are the spins alone, without the orbital moments that spin–orbit coupling brings. The real moments on plutonium, and their order, may be quite different, or they may vanish.", "The magnetic order is undecided, since the lowest states are too close to rank with confidence.", "The ground state's band edges weren't searched for again with spin–orbit coupling, so its gap with that may be too wide."]}, "run_times": {"this_property": ["HSE06 single point with band energies, 2 runs (44 atoms, 4 k-points, bands at 6 k-points, spin-polarised): 19 to 24 min each on 32 vCPUs (AMD EPYC).", "PBEsol+U single point, 2 runs (44 atoms, 4 k-points, spin-polarised): 63 s to 2.7 min each on 4 vCPUs (AMD EPYC).", "PBEsol+U search for the lowest filling of the orbitals (44 atoms, 4 k-points, spin-polarised, light settings): 3.2 min on 16 vCPUs (AMD EPYC).", "r²SCAN single point with independent-particle optics, 2 runs (44 atoms, 32 k-points, spin-polarised): 6.6 min (1 k-point for the optics, 113 empty bands) and 94 min (252 empty bands, k·p interpolation between the k-points) on 16 vCPUs (AMD EPYC).", "Together these used 51 vCPU-hours."]}}